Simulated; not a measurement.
{"formula": "Ru3Rh", "space_group": "P-6m2", "property": "plasma frequency and Fermi velocity", "method": {"name": "r²SCAN", "program": "The DFT code and BoltzTraP2 26.3.1", "known_error": "In our tests on 28 metals, its plasma frequencies missed the measured ones by 13% in the median and were mostly too high, most of all in the magnets Fe and FeSn, at 1.7 and 2.6 times the measured."}, "notes": ["BoltzTraP2 interpolated the bands from 305 irreducible k-points. The sums over the Fermi surface are at 300 K, without spin–orbit coupling. The plasma frequency is Drude's, unscreened. All electrons are taken to have one mean free path λ, which isn't calculated. Correlations that make electrons heavier are left out."], "values": {"plasma_frequency_eV": 7.59, "rms_fermi_velocity_1e5_m_per_s": 6.12, "resistivity_times_mean_free_path_1e-16_ohm_m2": 5.49, "lowest_plasma_frequency_eV": 6.33, "highest_plasma_frequency_eV": 8.15, "resistivity_times_mean_free_path_along_best_axis_1e-16_ohm_m2": 4.79, "resistivity_times_mean_free_path_along_worst_axis_1e-16_ohm_m2": 7.76}, "structure": {"cell": {"a": 2.704, "c": 8.563}, "sites": [["Ru", "1a", 0, 0, 0], ["Ru", "2h", "1/3", "2/3", 0.2446], ["Rh", "1b", 0, 0, 0.5]], "relaxed_in": "r²SCAN", "starting_structure": "a calculated one from the Alexandria database"}, "ground_state": {"method": "r²SCAN", "program": "dft", "energy_above_hull_meV_per_atom": 2, "magnetic_order": "none"}, "notes_on_the_results": {"notes": ["The plasma frequency is 8.15 eV in the ab plane and 6.33 along c, with a root mean square of 7.59. On their own k-mesh, these sums have 0.80 states per eV and atom at the Fermi level.", "The resistivity times λ is 4.79 × 10⁻¹⁶ Ω m² in the ab plane and 7.76 along c, with a harmonic mean of 5.49."]}, "run_times": {"this_property": ["r²SCAN single point with band energies, 3 runs (4 atoms, 1,125 k-points): from 12 s (bands at 132 k-points) to 21 s (bands at 320 k-points) on 4 vCPUs (Intel Xeon), summing to 48 s.", "BoltzTraP2, band interpolation and Boltzmann transport, 2 runs (4 atoms, 9 bands): 17 s (132 irreducible k-points) and 21 s (305 irreducible k-points) on 4 vCPUs (AMD EPYC).", "Together these used 5.7 vCPU-minutes."]}}